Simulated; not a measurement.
{"formula": "MnCu4Al", "space_group": "Cmmm", "property": "magnetic ground state among collinear orders", "method": {"name": "r²SCAN", "program": "dft", "known_error": "On metals of V to Ni other than oxides and halides in our tests, it told rightly whether a magnet has a net moment or is an antiferromagnet in 82 of 96, made strong magnets' net moments 14% too large on average, and gave moments to 13 of 22 that have no magnetic order. Its competing phases and elements may have used any of our builds. Put on one zero, their energies agreed within 0.13 meV per atom in nine of ten, but about one magnetic run in fifty ended in another state."}, "notes": ["The moments are spins alone, and a site's is that within a sphere whose radius is about 0.4 of its atom's shortest bond.", "A label such as Cu1 counts that element's sites, in the structure's order.", "The polarisation is averaged over about 0.1 eV.", "Moments that are too large can reverse the polarisation's sign, as they do in iron.", "In our tests r²SCAN made most magnetic metals' net moments too large, a few by over half. A weak moment can be several times too large, and even a large one may not be real."], "caution": "Some of these results are doubtful; see the notes after them.", "structure": {"cell": {"a": 4.251, "b": 8.22, "c": 4.248}, "sites": [["Mn", "2a", 0, 0, 0], ["Cu", "4i", 0, 0.3314, 0], ["Cu", "4j", 0, 0.1709, 0.5], ["Al", "2c", 0.5, 0, 0.5]], "relaxed_in": "r²SCAN", "starting_structure": "a calculated one from the Alexandria database"}, "values": {"magnetic_order": "ferromagnetic", "kind_of_order_is_decided_in_this_method": true, "net_moment_μB_per_formula_unit": 3.8, "magnetisation_T": 0.6, "site_moments_μB": {"Mn": 3.74, "Cu1": 0.04, "Al": -0.04}, "spin_polarisation_at_fermi_level_percent": 13, "list_of_orders": [{"order": "parallel spins", "energy_meV_per_magnetic_atom": 0}, {"order": "spins opposed in none of the Mn–Mn pairs at 4.25 Å and half at 4.62 Å", "energy_meV_per_magnetic_atom": 45}, {"order": "spins opposed in none of the Mn–Mn pairs at 4.25 Å and all at 4.62 Å", "energy_meV_per_magnetic_atom": 129}, {"order": "spins opposed in half of the Mn–Mn pairs at 4.25 Å and all at 4.62 Å", "energy_meV_per_magnetic_atom": 133}, {"order": "spins opposed in all of the Mn–Mn pairs at 4.25 Å and half at 4.62 Å", "energy_meV_per_magnetic_atom": 178}]}, "ground_state": {"method": "r²SCAN", "program": "dft", "energy_above_hull_meV_per_atom": 14}, "notes_on_the_results": {"notes": ["By their coarse meshes of k-points, the list's energies can be several meV off.", "This is the lowest state found from seven collinear starts. The list's distances and energies, per Mn, are from rougher runs with fewer k-points, on the structure relaxed from parallel spins. With the two compared states relaxed and with the full k-points, the best other state of short period (spins opposed in none of the pairs at 4.25 Å and all at 4.62 Å) lies 126 meV per Mn higher. An order that turns over less often, as with two layers up and two down, or unevenly, as with one spin in four, lies closer to parallel spins, at +46 meV per Mn with the full k-points, but isn't counted as the best other state. The list leaves out further states, from +133 up."]}}